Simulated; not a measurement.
{"formula": "ZrSiO4", "space_group": "I4_1/amd", "property": "point defect", "of": {"defect": "interstitial H"}, "method": {"name": "DD-RSH-CAM supercell at one k-point, with the atoms relaxed from where r²SCAN left them after a search in PBEsol, and corrected for its size, with r²SCAN's changes of energy in a larger supercell of 252 atoms", "program": "VASP 6.6.1, with our DFT code for the band gap and the permittivities, and pydefect 0.10.1 for the correction", "known_error": "Hydrogen's levels were 0.13 eV from measured ones on average in eight semiconductors, though in wide gaps it came out deep where a shallow state is also seen; those tests had no larger supercell and no relaxation in the hybrid."}, "notes": ["Charges from +1 to −1 were calculated, in a supercell of 96 atoms whose images lie 11.1 Å apart. There, at one mean-value k-point, away from Γ, VASP relaxed twelve defect structures with PBEsol, and then, with r²SCAN, the best at each charge that the defect held. A relaxation stops, often at its first step in the second functional, once it is predicted to gain under 4 meV more in the first or 8 meV in the second, and that gain is counted. One that runs out of steps may have up to 50 meV left. The size correction (after Kumagai and Oba) uses a static permittivity of 11.9 to 12.6 by axis.", "Only its likeliest places were calculated, so a lower one may have been missed. Only the nearest neighbours are listed, so longer bonds may be left out.", "The remaining notes are on the crystal's structure and ground state.", "The gap in r²SCAN is typically 20 to 30% too narrow, by our tests."], "structure": {"origin_choice": 2, "cell": {"a": 6.624, "c": 5.989}, "sites": [["Zr", "4a", 0, 0.75, 0.125], ["Si", "4b", 0, 0.25, 0.375], ["O", "16h", 0, 0.066, 0.1959]], "relaxed_in": "r²SCAN", "starting_structure": "a measured one from the Crystallography Open Database"}, "values": {"host_band_gap_eV": 8.01, "stable_charges": [1, -1], "transition_levels": [{"charges": "+1/-1", "above_valence_band_eV": 5.87, "below_conduction_band_eV": 2.14}]}, "ground_state": {"method": "r²SCAN", "program": "our DFT code", "energy_above_hull_meV_per_atom": 0, "magnetic_order": "none"}, "notes_on_the_results": {"notes": ["VASP then relaxed the perfect cell and four of the defect's structures in DD-RSH-CAM, on the same lattice. The perfect cell's atoms moved by up to 0.01 Å, which gained 0.09 eV, and the defect's structures were given the same moves beforehand. The valence-band top is the perfect cell's highest level, moved by r²SCAN's step from its k-point to the true top. The gap of 8.01 eV is DD-RSH-CAM's by our DFT code on r²SCAN's structure, less the 0.03 eV by which relaxing narrowed it at the cell's k-point. DD-RSH-CAM's share of exact exchange falls from 100% at short range to 26% at long range, which is the inverse of the crystal's electronic permittivity, and is half way between at 0.3 Å. Where a band edge is made of d levels whose shell isn't full, DD-RSH-CAM's gap can be far too wide: by 1 to 3 eV in the monoxides from MnO to NiO (Liu et al., 2020, J. Phys.: Condens. Matter 32, 015502). In our tests it is 0.7 eV too wide in TiO₂, whose shell is empty, and in LiCoO₂, whose cobalt has no moment, it is 6.5 eV where HSE06 gives 4.2.", "With r²SCAN, VASP also relaxed the states that are stable or nearly so in a larger supercell, of 252 atoms whose images lie 14.5 Å apart, and corrected them likewise. That changed their energies by 0.00 eV at +1, −0.01 eV at 0 and −0.01 eV at −1. DD-RSH-CAM wasn't run in that cell, and its energies at those charges are given the same changes.", "As the Fermi level rises through the gap, the defect's charge goes from +1 to −1. (+1/−1) lies 5.87 eV above the valence-band top and 2.14 eV below the conduction-band bottom. It takes more than one electron at once (negative U), and there the charge 0 lies 0.88 eV higher.", "Counting from the valence-band top, the study from r²SCAN's energies, in HSE06's gap of 6.4 eV, has (+1/−1) at 4.63 eV. That puts (+1/−1) 1.82 eV below HSE06's conduction-band bottom.", "At a charge of +1, it has 1 O at 0.98 Å. At a charge of −1, it has 2 Si at 1.62 Å.", "The defect's own relaxation in DD-RSH-CAM gained 0.07 eV at +1, 0.05 eV at 0 and 0.02 eV at −1.", "From H₂ gas at 1000 K and 1 bar, whatever else that would form, H⁺ costs −3.13 eV with the Fermi level at the valence-band top."]}, "run_times": {"this_property": ["Our DFT code, r²SCAN DFPT permittivity and Born charges with their ground state (12 atoms, 4×4×4 k-mesh, further k-points of its own for the field's response): 9 s on 4 vCPUs (AMD EPYC).", "Our DFT code, RPA@r²SCAN dielectric matrix at one q-point with its ground state (12 atoms, 4 k-points, 1,179 empty bands, 150 eV screening cutoff): 14 s on 16 vCPUs (AMD EPYC).", "Our DFT code, DD-RSH-CAM single point (12 atoms, 45 k-points): 11 s on 16 vCPUs (AMD EPYC).", "Our DFT code, DD-RSH-CAM's screened stand-in single point with band energies (12 atoms, 45 k-points, bands at 5 k-points): 34 s on 16 vCPUs (AMD EPYC).", "Our DFT code, r²SCAN single point (12 atoms, 4×4×4 k-mesh): 5 s on 4 vCPUs (AMD EPYC).", "Our DFT code, HSE06 single point with band energies (12 atoms, 45 k-points, bands at 5 k-points): 21 s on 16 vCPUs (AMD EPYC).", "Our DFT code, r²SCAN single point with band energies (12 atoms, 192 k-points, bands at 4 k-points): 8 s on 4 vCPUs (AMD EPYC).", "Our DFT code, r²SCAN DFPT Γ-point phonons, permittivity and Born charges with their ground state (12 atoms, 4×4×4 k-mesh, further k-points of its own for the field's response): 8 s on 16 vCPUs (AMD EPYC).", "pydefect, finite-size charge corrections, 24 runs: 2 to 3 s each on 4 vCPUs (AMD EPYC), summing to 57 s.", "Its runs, timed or not, include those on the perfect crystal, and the semilocal search for the defect's structures."]}}